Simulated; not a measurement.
{"formula": "CaMg2N2", "space_group": "P-3m1", "property": "point defect", "of": {"defect": "Nd on Ca's site"}, "method": {"name": "HSE06 supercell at one k-point, with the atoms held where r²SCAN left them after a search in PBEsol, and corrected for its size, with the 4f electrons of Nd held in the core, as many as Nd³⁺ has", "program": "VASP 6.6.1, with our DFT code for the band gap and the permittivities, and pydefect 0.10.1 for the correction", "known_error": "This sort of defect wasn't checked systematically, but donors' levels deeper than 0.1 eV were 0.3 eV from measured ones on average, and anion vacancies' 0.5 eV; any level at which the 4f shell of Nd gains or loses an electron is missing, and so is any charge that needs one."}, "notes": ["Charges from +1 to −3 were calculated, in a supercell of 90 atoms whose images lie 10.6 Å apart. There, at one mean-value k-point, away from Γ, VASP relaxed 19 defect structures with PBEsol, and then, with r²SCAN, the best at each charge that the defect held. A relaxation stops, often at its first step in the second functional, once it is predicted to gain under 4 meV more in the first or 8 meV in the second, and that gain is counted. One that runs out of steps may have up to 50 meV left. The size correction (after Kumagai and Oba) uses a static permittivity of 13 to 21 by axis.", "The 4f electrons of Nd are held in the core, so any band edge, level or trapping that they would bring is left out.", "Only the nearest neighbours are listed, so longer bonds may be left out.", "The remaining notes are on the crystal's structure and ground state.", "The gap in r²SCAN is typically 20 to 30% too narrow, by our tests."], "caution": "Some of these results are doubtful; see the notes after them.", "structure": {"cell": {"a": 3.53, "c": 6.056}, "sites": [["Ca", "1a", 0, 0, 0], ["Mg", "2d", "1/3", "2/3", 0.3598], ["N", "2d", "1/3", "2/3", 0.7331]], "relaxed_in": "r²SCAN", "starting_structure": "a calculated one from the Materials Project"}, "values": {"host_band_gap_eV": 3.25, "stable_charges": [1, 0], "further_charges_may_be_stable": true, "transition_levels": [{"charges": "+1/0", "above_valence_band_eV": null, "below_conduction_band_eV": null}]}, "ground_state": {"method": "r²SCAN", "program": "our DFT code", "energy_above_hull_meV_per_atom": 0, "magnetic_order": "none"}, "notes_on_the_results": {"notes": ["VASP then ran HSE06 on three of the defect's structures and on the perfect cell, with the atoms held. Those are the states that were stable in r²SCAN or might become so, and the hybrid hasn't tested any other charge. The valence-band top is the perfect cell's highest level, moved by r²SCAN's step from its k-point to the true top, and the gap of 3.3 eV is HSE06's by our DFT code.", "As the Fermi level rises through the gap, the defect's charge goes from +1 to 0. (+1/0) isn't settled: at a charge of 0, the study in r²SCAN, with self-interaction taken out, traps its electron, and the hybrid binds it less than that study does, and by under 0.6 eV if at all, on a structure from that study. It isn't known whether the defect can turn negative.", "Counting from the valence-band top, the study from r²SCAN's energies, in the same gap, has (+1/0) at 2.76 eV. That study's energy at a charge of 0 isn't plain r²SCAN's, whose self-interaction tends to spread a carrier. The trapped electron's energy is taken from its orbital, as calculated in the same structure without that carrier. Not all of that study's levels are settled.", "At a charge of +1, it has 6 N at 2.57 Å and 6 Mg at 3.04 Å, where Ca had 6 N at 2.60 Å and 6 Mg at 2.98 Å.", "With self-interaction taken out, the study in r²SCAN traps an electron 0.50 eV from the conduction-band bottom, at a charge of 0. Methods can differ by half an eV or more on such a carrier, even on one structure.", "These further numbers aren't settled. A state at a charge of 0 isn't counted, since a carrier is bound less than in r²SCAN with its self-interaction taken out. If it is counted, then by HSE06's own states, at +1 and 0, (+1/0) lies 0.10 eV below the conduction-band bottom.", "No starting structure put a second electron into the first one's distortion, so a state with two may lie lower than any here, which would deepen its level or add one.", "HSE06 often makes so wide a gap too narrow, by a few tenths of an eV or, in the widest, by over 2 eV, so levels may lie further from one edge or both than is given, and one just inside the true gap may be missed."]}, "run_times": {"this_property": ["Our DFT code, r²SCAN single point (5 atoms, 196 k-points): 4 s on 4 vCPUs (AMD EPYC).", "Our DFT code, HSE06 single point with band energies (5 atoms, 196 k-points, bands at 2 k-points): 14 s on 16 vCPUs (AMD EPYC).", "Our DFT code, r²SCAN single point with band energies (5 atoms, 320 k-points, bands at 4 k-points): 5 s on 4 vCPUs (AMD EPYC).", "Our DFT code, r²SCAN DFPT Γ-point phonons, permittivity and Born charges with their ground state (5 atoms, 288 k-points, further k-points of its own for the field's response): 13 s on 16 vCPUs (AMD EPYC).", "pydefect, finite-size charge corrections, 28 runs: 2 to 6 s each on 4 vCPUs (AMD EPYC), summing to 83 s.", "Its runs, timed or not, include those on the perfect crystal, and the semilocal search for the defect's structures."]}}